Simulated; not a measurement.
{"formula": "CaSe", "space_group": "Fm-3m", "property": "permittivity and refractive index", "units": {}, "notes": ["The starting structure is a measured one from the Crystallography Open Database, with 2 atoms in the primitive cell.", "A method without structure_from relaxed the crystal itself. Its time sums all of its runs on this crystal, with any search of magnetic orders. A method with structure_from starts from that ground state, whose runs its time leaves out, and so does one with relaxed_again_from, which then relaxes the crystal by its own method. Runs on elements and free atoms, which many crystals share, are mostly left out too. Machines differ, so like runs' times can differ severalfold. K-points are counted before symmetry."], "caution": "Some of these results are doubtful; see the notes after them.", "calculated": {"the local density approximation": [{"method": "LDA", "program": "our DFT code", "structure_from": "LDA", "calculation": "the dielectric response", "qualified_as": {"refractive index": "of the electrons alone, at long wavelengths", "birefringence": "of the electrons alone, at long wavelengths; in size"}, "caution": "Some of these results are doubtful; see the notes after them.", "values": {"static permittivity": 11.8, "electronic permittivity": 6.02, "refractive index": 2.45, "birefringence": 0.0}, "vCPU_hours": 0.011, "longest_run": "Our DFT code, LDA DFPT Γ-point phonons, permittivity and Born charges with their ground state (2 atoms, 7×7×7 k-mesh, 8×8×8 k-mesh for the field's response in a reduced basis): 10 s on 4 vCPUs (Intel Xeon)"}], "GGAs": [{"method": "BLYP", "program": "our DFT code", "structure_from": "BLYP", "calculation": "the dielectric response", "qualified_as": {"refractive index": "of the electrons alone, at long wavelengths", "birefringence": "of the electrons alone, at long wavelengths; in size"}, "caution": "Some of these results are doubtful; see the notes after them.", "values": {"static permittivity": 13.6, "electronic permittivity": 5.39, "refractive index": 2.32, "birefringence": 0.0}, "vCPU_hours": 0.013, "longest_run": "Our DFT code, BLYP DFPT Γ-point phonons, permittivity and Born charges with their ground state (2 atoms, 6×6×6 k-mesh, 6×6×6 k-mesh for the field's response in a reduced basis): 12 s on 4 vCPUs (Intel Xeon)"}, {"method": "PBE", "program": "our DFT code", "structure_from": "PBE", "calculation": "the dielectric response", "qualified_as": {"refractive index": "of the electrons alone, at long wavelengths", "birefringence": "of the electrons alone, at long wavelengths; in size"}, "caution": "Some of these results are doubtful; see the notes after them.", "values": {"static permittivity": 12.6, "electronic permittivity": 5.62, "refractive index": 2.37, "birefringence": 0.0}, "vCPU_hours": 0.01, "longest_run": "Our DFT code, PBE DFPT Γ-point phonons, permittivity and Born charges with their ground state (2 atoms, 7×7×7 k-mesh, 8×8×8 k-mesh for the field's response in a reduced basis): 9 s on 4 vCPUs (Intel Xeon)"}, {"method": "PBEsol", "program": "our DFT code", "structure_from": "PBEsol", "calculation": "the dielectric response", "qualified_as": {"refractive index": "of the electrons alone, at long wavelengths", "birefringence": "of the electrons alone, at long wavelengths; in size"}, "caution": "Some of these results are doubtful; see the notes after them.", "values": {"static permittivity": 12.0, "electronic permittivity": 5.84, "refractive index": 2.42, "birefringence": 0.0}, "vCPU_hours": 0.012, "longest_run": "Our DFT code, PBEsol DFPT Γ-point phonons, permittivity and Born charges with their ground state (2 atoms, 7×7×7 k-mesh, 8×8×8 k-mesh for the field's response in a reduced basis): 11 s on 4 vCPUs (Intel Xeon)"}, {"method": "revPBE", "program": "our DFT code", "structure_from": "revPBE", "calculation": "the dielectric response", "qualified_as": {"refractive index": "of the electrons alone, at long wavelengths", "birefringence": "of the electrons alone, at long wavelengths; in size"}, "caution": "Some of these results are doubtful; see the notes after them.", "values": {"static permittivity": 13.2, "electronic permittivity": 5.47, "refractive index": 2.34, "birefringence": 0.0}, "vCPU_hours": 0.01, "longest_run": "Our DFT code, revPBE DFPT Γ-point phonons, permittivity and Born charges with their ground state (2 atoms, 6×6×6 k-mesh, 6×6×6 k-mesh for the field's response in a reduced basis): 9 s on 4 vCPUs (Intel Xeon)"}, {"method": "RPBE", "program": "our DFT code", "structure_from": "RPBE", "calculation": "the dielectric response", "qualified_as": {"refractive index": "of the electrons alone, at long wavelengths", "birefringence": "of the electrons alone, at long wavelengths; in size"}, "caution": "Some of these results are doubtful; see the notes after them.", "values": {"static permittivity": 13.4, "electronic permittivity": 5.43, "refractive index": 2.33, "birefringence": 0.0}, "vCPU_hours": 0.012, "longest_run": "Our DFT code, RPBE DFPT Γ-point phonons, permittivity and Born charges with their ground state (2 atoms, 6×6×6 k-mesh, 6×6×6 k-mesh for the field's response in a reduced basis): 11 s on 4 vCPUs (Intel Xeon)"}], "GGAs with dispersion forces": [{"method": "PBE+D3", "program": "our DFT code", "structure_from": "PBE+D3", "calculation": "the dielectric response", "qualified_as": {"refractive index": "of the electrons alone, at long wavelengths", "birefringence": "of the electrons alone, at long wavelengths; in size"}, "caution": "Some of these results are doubtful; see the notes after them.", "values": {"static permittivity": 11.6, "electronic permittivity": 5.73, "refractive index": 2.39, "birefringence": 0.0}, "vCPU_hours": 0.01, "longest_run": "Our DFT code, PBE+D3 DFPT Γ-point phonons, permittivity and Born charges with their ground state (2 atoms, 7×7×7 k-mesh, 8×8×8 k-mesh for the field's response in a reduced basis): 9 s on 4 vCPUs (Intel Xeon)"}, {"method": "revPBE+D3", "program": "our DFT code", "structure_from": "revPBE+D3", "calculation": "the dielectric response", "qualified_as": {"refractive index": "of the electrons alone, at long wavelengths", "birefringence": "of the electrons alone, at long wavelengths; in size"}, "caution": "Some of these results are doubtful; see the notes after them.", "values": {"static permittivity": 11.2, "electronic permittivity": 5.68, "refractive index": 2.38, "birefringence": 0.0}, "vCPU_hours": 0.012, "longest_run": "Our DFT code, revPBE+D3 DFPT Γ-point phonons, permittivity and Born charges with their ground state (2 atoms, 7×7×7 k-mesh, 8×8×8 k-mesh for the field's response in a reduced basis): 11 s on 4 vCPUs (Intel Xeon)"}], "meta-GGAs": [{"method": "r²SCAN", "program": "our DFT code", "structure_from": "r²SCAN+rVV10", "calculation": "the dielectric response", "qualified_as": {"refractive index": "of the electrons alone, at long wavelengths", "birefringence": "of the electrons alone, at long wavelengths; in size"}, "values": {"electronic permittivity": 5.11, "refractive index": 2.26, "birefringence": 0.0}, "vCPU_hours": 0.029, "longest_run": "Our DFT code, r²SCAN DFPT permittivity and Born charges with their ground state (2 atoms, 6×6×6 k-mesh, 6×6×6 k-mesh for the field's response in a reduced basis): 18 s on 4 vCPUs (Intel Xeon 6975P-C)", "time_is_shared_with": ["r²SCAN+rVV10"]}, {"method": "r²SCAN", "program": "our DFT code", "structure_from": "r²SCAN", "calculation": "the dielectric response", "qualified_as": {"refractive index": "of the electrons alone, at long wavelengths", "birefringence": "of the electrons alone, at long wavelengths; in size"}, "values": {"static permittivity": 11.1, "electronic permittivity": 5.08, "refractive index": 2.25, "birefringence": 0.0}, "vCPU_hours": 0.021, "longest_run": "Our DFT code, r²SCAN DFPT Γ-point phonons, permittivity and Born charges with their ground state (2 atoms, 6×6×6 k-mesh, 6×6×6 k-mesh for the field's response in a reduced basis): 19 s on 4 vCPUs (Intel Xeon)"}, {"method": "r²SCAN", "program": "our DFT code", "structure_from": "r²SCAN+D4", "calculation": "the dielectric response", "qualified_as": {"refractive index": "of the electrons alone, at long wavelengths", "birefringence": "of the electrons alone, at long wavelengths; in size"}, "values": {"electronic permittivity": 5.1, "refractive index": 2.26, "birefringence": 0.0}, "vCPU_hours": 0.024, "longest_run": "Our DFT code, r²SCAN DFPT permittivity and Born charges with their ground state (2 atoms, 6×6×6 k-mesh, 6×6×6 k-mesh for the field's response in a reduced basis): 17 s on 4 vCPUs (Intel Xeon)", "time_is_shared_with": ["r²SCAN+D4"]}, {"method": "r²SCAN+D3", "program": "our DFT code", "structure_from": "r²SCAN+D3", "calculation": "the dielectric response", "qualified_as": {"refractive index": "of the electrons alone, at long wavelengths", "birefringence": "of the electrons alone, at long wavelengths; in size"}, "caution": "Some of these results are doubtful; see the notes after them.", "values": {"static permittivity": 10.7, "electronic permittivity": 5.12, "refractive index": 2.26, "birefringence": 0.0}, "vCPU_hours": 0.027, "longest_run": "Our DFT code, r²SCAN+D3 DFPT Γ-point phonons, permittivity and Born charges with their ground state (2 atoms, 6×6×6 k-mesh, 6×6×6 k-mesh for the field's response in a reduced basis): 24 s on 4 vCPUs (Intel Xeon)"}, {"method": "r²SCAN+D4", "program": "our DFT code", "structure_from": "r²SCAN+D4", "calculation": "the dielectric response", "values": {"static permittivity": 10.9}, "vCPU_hours": 0.024, "longest_run": "Our DFT code, r²SCAN DFPT permittivity and Born charges with their ground state (2 atoms, 6×6×6 k-mesh, 6×6×6 k-mesh for the field's response in a reduced basis): 17 s on 4 vCPUs (Intel Xeon)", "time_is_shared_with": ["r²SCAN"]}, {"method": "r²SCAN+rVV10", "program": "our DFT code", "structure_from": "r²SCAN+rVV10", "calculation": "the dielectric response", "values": {"static permittivity": 10.8}, "vCPU_hours": 0.029, "longest_run": "Our DFT code, r²SCAN DFPT permittivity and Born charges with their ground state (2 atoms, 6×6×6 k-mesh, 6×6×6 k-mesh for the field's response in a reduced basis): 18 s on 4 vCPUs (Intel Xeon 6975P-C)", "time_is_shared_with": ["r²SCAN"]}, {"method": "r²SCAN+rVV10", "program": "VASP 6.6.1", "structure_from": "r²SCAN+rVV10", "calculation": "the dielectric response", "qualified_as": {"refractive index": "of the electrons alone, at long wavelengths", "birefringence": "of the electrons alone, at long wavelengths; in size"}, "notes": ["VASP calculated the response to a field from finite fields, and the vibrations at Γ from displacements in r²SCAN+rVV10, for the crystal as our DFT code relaxed it."], "values": {"static permittivity": 10.7, "electronic permittivity": 5.13, "refractive index": 2.26, "birefringence": 0.0}}], "hybrid functionals": [{"method": "B3LYP", "program": "our DFT code", "structure_from": "B3LYP", "calculation": "the dielectric response", "qualified_as": {"refractive index": "of the electrons alone, at long wavelengths", "birefringence": "of the electrons alone, at long wavelengths; in size"}, "caution": "Some of these results are doubtful; see the notes after them.", "values": {"static permittivity": 12.0, "electronic permittivity": 4.85, "refractive index": 2.2, "birefringence": 0.0}, "vCPU_hours": 0.31, "longest_run": "Our DFT code, B3LYP DFPT Γ-point phonons with their ground state (2 atoms, 6×6×6 k-mesh): 43 s on 16 vCPUs (Intel Xeon)"}, {"method": "HSE06", "program": "our DFT code", "structure_from": "HSE06", "calculation": "the dielectric response", "qualified_as": {"refractive index": "of the electrons alone, at long wavelengths", "birefringence": "of the electrons alone, at long wavelengths; in size"}, "values": {"static permittivity": 11.0, "electronic permittivity": 4.96, "refractive index": 2.23, "birefringence": 0.0}, "vCPU_hours": 0.24, "longest_run": "Our DFT code, HSE06 DFPT permittivity and Born charges with their ground state (2 atoms, 4×4×4 k-mesh, 4×4×4 k-mesh for the field's response in a reduced basis, 3×3×3 k-mesh for the exact exchange in that response): 31 s on 16 vCPUs (Intel Xeon)"}, {"method": "HSE06+D3", "program": "our DFT code", "structure_from": "HSE06+D3", "calculation": "the dielectric response", "qualified_as": {"refractive index": "of the electrons alone, at long wavelengths", "birefringence": "of the electrons alone, at long wavelengths; in size"}, "values": {"static permittivity": 10.0, "electronic permittivity": 5.07, "refractive index": 2.25, "birefringence": 0.0}, "vCPU_hours": 0.31, "longest_run": "Our DFT code, HSE06+D3 DFPT Γ-point phonons with their ground state (2 atoms, 6×6×6 k-mesh): 44 s on 16 vCPUs (Intel Xeon)"}, {"method": "HSEsol", "program": "our DFT code", "structure_from": "HSEsol", "calculation": "the dielectric response", "qualified_as": {"refractive index": "of the electrons alone, at long wavelengths", "birefringence": "of the electrons alone, at long wavelengths; in size"}, "values": {"static permittivity": 10.7, "electronic permittivity": 5.07, "refractive index": 2.25, "birefringence": 0.0}, "vCPU_hours": 0.19, "longest_run": "Our DFT code, HSEsol DFPT permittivity and Born charges with their ground state (2 atoms, 4×4×4 k-mesh, 4×4×4 k-mesh for the field's response in a reduced basis, 3×3×3 k-mesh for the exact exchange in that response): 20 s on 16 vCPUs (Intel Xeon)"}, {"method": "PBE0", "program": "our DFT code", "structure_from": "PBE0", "calculation": "the dielectric response", "qualified_as": {"refractive index": "of the electrons alone, at long wavelengths", "birefringence": "of the electrons alone, at long wavelengths; in size"}, "caution": "Some of these results are doubtful; see the notes after them.", "values": {"static permittivity": 11.0, "electronic permittivity": 4.92, "refractive index": 2.22, "birefringence": 0.0}, "vCPU_hours": 0.22, "longest_run": "Our DFT code, PBE0 DFPT Γ-point phonons with their ground state (2 atoms, 6×6×6 k-mesh): 20 s on 16 vCPUs (Intel Xeon)"}, {"method": "r²SCAN+rVV10 with independent particles and HSE06's gap", "program": "our DFT code", "structure_from": "r²SCAN+rVV10", "calculation": "an absorption spectrum", "values": {"electronic permittivity": 5.0}, "vCPU_hours": 0.023, "longest_run": "Our DFT code, r²SCAN+rVV10 single point with independent-particle optics (2 atoms, 7×7×7 k-mesh, 16 empty bands): 6 s on 4 vCPUs (AMD EPYC)", "time_is_shared_with": ["r²SCAN+rVV10 with independent particles and HSE06's gap, at 589 nm", "r²SCAN+rVV10 with independent particles and HSE06's gap, at long wavelengths"]}, {"method": "r²SCAN+rVV10 with independent particles and HSE06's gap, at 589 nm", "program": "our DFT code", "structure_from": "r²SCAN+rVV10", "calculation": "an absorption spectrum", "qualified_as": {"birefringence": "in size"}, "values": {"refractive index": 2.34, "birefringence": 0.0}, "vCPU_hours": 0.023, "longest_run": "Our DFT code, r²SCAN+rVV10 single point with independent-particle optics (2 atoms, 7×7×7 k-mesh, 16 empty bands): 6 s on 4 vCPUs (AMD EPYC)", "time_is_shared_with": ["r²SCAN+rVV10 with independent particles and HSE06's gap", "r²SCAN+rVV10 with independent particles and HSE06's gap, at long wavelengths"]}, {"method": "r²SCAN+rVV10 with independent particles and HSE06's gap, at long wavelengths", "program": "our DFT code", "structure_from": "r²SCAN+rVV10", "calculation": "an absorption spectrum", "qualified_as": {"birefringence": "in size"}, "values": {"refractive index": 2.24, "birefringence": 0.0}, "vCPU_hours": 0.023, "longest_run": "Our DFT code, r²SCAN+rVV10 single point with independent-particle optics (2 atoms, 7×7×7 k-mesh, 16 empty bands): 6 s on 4 vCPUs (AMD EPYC)", "time_is_shared_with": ["r²SCAN+rVV10 with independent particles and HSE06's gap", "r²SCAN+rVV10 with independent particles and HSE06's gap, at 589 nm"]}, {"method": "r²SCAN0", "program": "our DFT code", "structure_from": "r²SCAN0", "calculation": "the dielectric response", "qualified_as": {"refractive index": "of the electrons alone, at long wavelengths", "birefringence": "of the electrons alone, at long wavelengths; in size"}, "caution": "Some of these results are doubtful; see the notes after them.", "values": {"static permittivity": 10.3, "electronic permittivity": 4.68, "refractive index": 2.16, "birefringence": 0.0}, "vCPU_hours": 0.29, "longest_run": "Our DFT code, r²SCAN0 DFPT Γ-point phonons with their ground state (2 atoms, 6×6×6 k-mesh): 22 s on 16 vCPUs (Intel Xeon)"}, {"method": "r²SCANh", "program": "our DFT code", "structure_from": "r²SCANh", "calculation": "the dielectric response", "qualified_as": {"refractive index": "of the electrons alone, at long wavelengths", "birefringence": "of the electrons alone, at long wavelengths; in size"}, "caution": "Some of these results are doubtful; see the notes after them.", "values": {"static permittivity": 10.7, "electronic permittivity": 4.89, "refractive index": 2.21, "birefringence": 0.0}, "vCPU_hours": 0.21, "longest_run": "Our DFT code, r²SCANh DFPT Γ-point phonons with their ground state (2 atoms, 6×6×6 k-mesh): 19 s on 16 vCPUs (Intel Xeon)"}]}, "notes_on_the_results": {"notes_on_several_methods": [{"methods": ["LDA", "BLYP", "PBE", "PBEsol", "revPBE", "RPBE", "PBE+D3", "revPBE+D3", "r²SCAN in our DFT code, on the structure from r²SCAN", "r²SCAN+D3"], "note": "The k-mesh may be coarse for the vibrations. It wasn't refined further, since a small error in their forces would change the static permittivity by under 4%."}, {"methods": ["B3LYP", "PBE0", "r²SCAN0", "r²SCANh"], "note": "The field's k-mesh was a little too coarse. So the response is corrected by two thirds of the change that r²SCAN shows from that mesh to a converged one, since HSE06's electronic permittivity changed by about that share in our tests."}]}}